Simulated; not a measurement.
{"material": "amorphous Si₅₇Al₂₃B₁₂Ba₈ oxynitride with 48% N", "nominal_atomic_percent": {"Al": 9.55, "B": 4.98, "Ba": 3.32, "N": 28.06, "O": 30.4, "Si": 23.68}, "how_its_cells_were_made": "The learned potential PET-MAD-S 1.6 cooled 6 melts of about 103 atoms (starting temperature 4000 to 4400 K) at 110 to 120 K/ps, with its pressure corrected to DFT's, to 45% of their starting temperature, and then to 300 K in a few ps. VASP, in r²SCAN+rVV10 without spin, then relaxed each glass's atoms and volume at 0 K. Springs kept the hot anions from pairing. So fast a quench leaves more disorder than a real glass has, and the composition may really crystallise or unmix.", "cell": "Number 5 of 6. One cell's values scatter about the glass's.", "atoms_in_the_cell": {"Al": 10, "B": 5, "Ba": 3, "N": 29, "O": 32, "Si": 25}, "structure": {"method": "A learned potential's quench, last relaxed in r²SCAN+rVV10 by our DFT code.", "cubic_cell_side_angstrom": 10.851, "positions_angstrom": {"Al": [[3.47, 5.85, 8.47], [2.57, 9.79, 1.93], [2.17, 4.04, 0.37], [7.71, 1.45, 8.91], [6.69, 4.84, 3.95], [5.7, 9.64, 1.19], [3.29, 1.34, 1.52], [10.54, 0.49, 1.95], [5.65, 3.84, 7.6], [3.42, 0.76, 5.75]], "B": [[1.21, 0.85, 3.66], [10.52, 9.35, 8.49], [4.14, 2.14, 9.84], [8.12, 2.3, 3.42], [0.82, 5.03, 9.54]], "Ba": [[9.74, 10.21, 5.67], [6.16, 4.19, 0.44], [4.92, 8.62, 6.92]], "N": [[6.52, 3.95, 5.72], [9.12, 4.57, 6.37], [3.97, 10.41, 1.01], [0.56, 6.12, 6.15], [3.38, 2.56, 0.15], [4.29, 3.04, 8.7], [0.3, 8.41, 7.66], [8.55, 2.19, 4.88], [0.3, 3.64, 4.73], [9.45, 9.82, 1.91], [1.7, 0.49, 2.28], [0.11, 10.77, 8.27], [2.25, 4.67, 9.31], [5.5, 7.82, 0.92], [9.38, 2.3, 9.11], [7.3, 10.09, 0.3], [4.65, 9.04, 9.45], [4.23, 2.5, 5.59], [0.53, 5.04, 0.07], [6.45, 10.33, 2.71], [7.14, 6.33, 5.16], [1.9, 1.2, 4.86], [6.92, 5.22, 8.06], [2.12, 3.39, 6.79], [2.81, 4.89, 4.69], [7.03, 9.37, 5.26], [7.03, 7.89, 9.3], [1.49, 1.9, 8.82], [10.56, 2.06, 6.63]], "O": [[4.65, 0.87, 9.67], [6.9, 2.12, 7.4], [3.95, 6.13, 2.37], [8.72, 5.98, 10.14], [2.73, 7.13, 7.54], [2.5, 4.02, 2.1], [1.01, 6.16, 3.52], [9.49, 9.08, 9.42], [9.03, 4.03, 0.73], [4.27, 4.96, 7.02], [2.91, 0.04, 7.28], [8.11, 7.87, 3.18], [7.62, 10.61, 8.53], [10.2, 1.66, 0.73], [7.49, 2.15, 10.58], [4.34, 1.61, 2.87], [9.77, 6.82, 1.5], [4.73, 6.3, 9.59], [10.76, 5.11, 8.54], [10.59, 8.34, 3.66], [5.52, 7.81, 3.68], [6.25, 1.41, 4.64], [1.83, 8.19, 5.26], [8.93, 6.76, 7.58], [7.48, 3.44, 3.08], [6.5, 5.76, 2.43], [2.18, 8.33, 2.63], [4.54, 10.47, 4.96], [8.32, 1.28, 2.5], [4.94, 3.98, 3.47], [2.31, 10.34, 9.81], [10.7, 0.85, 3.68]], "Si": [[1.13, 2.45, 5.73], [3.44, 4.8, 3.12], [7.89, 9.43, 9.66], [3.45, 3.98, 5.95], [10.13, 5.69, 7.18], [1.35, 7.55, 6.76], [5.39, 6.93, 2.31], [1.79, 0.22, 8.46], [7.05, 7.87, 4.41], [7.52, 5.24, 6.41], [7.9, 10.6, 1.83], [9.48, 8.19, 2.42], [5.43, 7.72, 10.07], [9.76, 5.52, 0.46], [1.24, 7.74, 3.79], [3.92, 10.31, 10.13], [1.08, 5.16, 4.81], [7.11, 2.37, 5.79], [2.55, 3.18, 8.43], [9.74, 3.2, 5.62], [4.91, 2.41, 4.08], [9.12, 2.55, 10.78], [7.87, 6.46, 8.83], [10.68, 1.65, 8.3], [6.07, 10.42, 4.34]]}}, "density": {"method": "The volume that VASP's r²SCAN+rVV10 gave after the learned potential's quench.", "known_error": "It was 4% from the measured density (root mean square) in 45 oxide glasses and dense films.", "g_per_cm3": 3.06}, "thermal_conductivity": {"method": "Calculated by the harmonic theory of Allen and Feldman, in r²SCAN+rVV10 without spin, by our plane-wave PAW DFT code. That relaxed the cell's atoms again at its volume, to 0.003 eV/Å, and found its force constants by perturbation theory, at 500 eV and Γ. They were interpolated to 4×4×4 wavevectors, with the long-ranged forces of the Born charges. A mode's diffusivity sums its couplings to the others by the heat flux, and we gave that sum's delta function a Gaussian's standard deviation of 1.6 meV, which is four spacings of the lower half of the modes. The modes have Bose–Einstein statistics, and the structure is frozen at every temperature. Anharmonicity, the long free paths of sound waves, any electrons' heat and a film's interfaces are left out.", "known_error": "It usually reads low, and it failed its check on films. For about 55 bulk oxide glasses at room temperature, it gave a median 0.8 of the measured value, and 0.65 to 1.1 for eight in ten. About a quarter of those were measured as diffusivities, which we multiplied by our own heat capacities. For 19 oxide and nitride films the median was 0.8 too, but that range was 0.5 to 1.6, and it predicted the changes between one laboratory's films no better than assuming none. In–Zn and In–Ga–Zn oxides read 0.45 to 0.75, and no oxide of Hf or Zr could be checked. Other temperatures are nearly unchecked, and the cold values can be much lower still, as Si₃N₄'s was at 100 K.", "at_300_k_w_per_m_k": 1.06, "along_x_y_and_z_at_300_k_w_per_m_k": [1.03, 1.07, 1.08], "by_temperature_w_per_m_k": {"100 K": 0.412, "150 K": 0.652, "200 K": 0.831, "250 K": 0.962, "300 K": 1.06, "400 K": 1.19, "500 K": 1.27, "600 K": 1.32}}, "dielectric_response": {"method": "Perturbation theory in r²SCAN+rVV10 by our DFT code, on a shifted 2×2×2 mesh, with the ions' part from the harmonic modes at Γ. One soft mode can dominate that part in a cell.", "known_error": "These weren't themselves checked against measurements. In 356 oxide cells both constants were a median 2% above those of a method in VASP, whose static constant erred by about 25% against measured oxides. That one was 1.6 to 1.8 times too high for five of nine films with much La or Zr, and only 0.4 to 0.6 of the four highest measured constants, those of Nb₂O₅, SrTa₂O₆, LaLuO₃ and a bismuth borate.", "electronic_dielectric_constant": 3.2, "static_dielectric_constant": 7.95, "mean_born_charges_e": {"Al": 2.73, "B": 2.09, "Ba": 2.69, "N": -2.24, "O": -1.91, "Si": 3.21}}, "run_times": ["r²SCAN+rVV10 relaxation, perturbation theory with a field and Allen–Feldman sums in our DFT code (104 atoms): 415 s on 16 vCPUs (AMD EPYC)."]}